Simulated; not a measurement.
{"material": "Sc3Cu4Ge4", "space_group": "Immm (71)", "method": "Plane-wave PAW DFT in our DFT code, on a perfect, fully ordered crystal, which may really be disordered, or stable only at another pressure or temperature. The main method, r²SCAN, relaxed it at 0 K within its space group, and searched its primitive cell for a lower electronic or magnetic state. Its Fermi surface is in r²SCAN, PBEsol, LAK (the meta-GGA of Lebeda, Aschebrock and Kümmel), HSE06 and r²SCAN with spin–orbit coupling, all from that structure and any moments, with no further search. Spin–orbit coupling is left out unless it's named. The interpolated bands were cut into sheets at a row of energies, for a thermal mean at 295 K, and Chambers's formula was summed over the electrons' semiclassical orbits on them, without magnetic breakdown. Except in any section on phonons, the scattering isn't calculated. Every state is assumed to have either the same mean free path λ or the same relaxation time, whose size then cancels from the weak-field Hall coefficient. In r²SCAN with spin–orbit coupling the sheets are the program's coarser ones, since the run with the usual ones failed. The Hall tensors for assumed scattering in r²SCAN with spin–orbit coupling, at 295 K, and any bands' parts of them, come instead from further runs, in which our own code summed the weak-field limit of Chambers's formula over the sheets' triangles, with no orbits. Those sheets were cut at the usual accuracy.", "definitions": "The Hall tensor R is that of E = (R B) × J, and is negative for electrons. Its mean is a third of its trace. The Hall density is 1/|eR|, from that mean, and counts the carriers only for a single round pocket. ρλ is the resistivity times an equal path, and its mean is that of the mean conductivity. The Hall mobility is the size of the mean R over the mean resistivity, so in an anisotropic metal it mixes directions. It's left out where the anisotropy is extreme, or puts it above the mobility for every choice of axes. The ballistic conductance is per area of the named plane. x lies along a, y in the plane of a and b, and z at right angles to both.", "tests": "Our tests, as shares of a Hall tensor's largest component (or of 0.5e-10 m³/C, if that is more), for assumed scattering: in the main method, finer meshes and sheets moved about 4,000 metals' tensors at 0 K by a median 0.3%, about one in 100 by over 10%, and the worst by 56%. Our own sum over the triangles stands in for the orbits where the usual sheets failed, where ρλ differs over tenfold between directions, or where the tensors at 0 and 295 K lie very far apart. In PBEsol, VASP with BoltzTraP2 repeated 131 cells of up to 8 atoms within a median 2.5% for equal paths and 5% for equal times, though a tenth were over about 20% off, and the worst 73%. The finer settings moved the mean transverse magnetoresistance at 100 T nm by a median 0.3% of itself and up to 20%, where it's over 0.001%. HSE06's k-mesh is twice as coarse as the others', and neither it nor the phonons' meshes were tested.", "lab_check": "Our Hall coefficients missed their lab check, which was fixed beforehand for equal paths. In 15 nonmagnetic compounds at room temperature, two of them silicides and none an aluminide, the main method's differed from the measured ones by a median 59%, with one sign wrong, and 5 of 14 elements' signs were wrong too. For equal times the compounds' differed by 57%, with no sign wrong. With the phonons' own scattering they differed by 39%, with no sign wrong, in the 14 that gave a value. Most of the measurements are of films or were read off figures, and three doubtful ones were left out. Other studies of three of our worst misses, which we looked for only afterwards, differ from those used by up to tenfold and lie nearer to ours, so these figures may overstate our errors up to twofold.", "series": ["Crystals in Immm with 4 Cu, 2+2 Ge and 1+2 X in the primitive cell: Hall coefficients"], "doubts": ["Some of these results are doubtful; see the notes after them."], "with_the_phonons'_scattering": "Its phonons weren't calculated, so its stability is unchecked too.", "Hall_coefficient_at_295_K_for_assumed_scattering_1e-10_m3_C": {"r²SCAN": {"equal_mean_free_paths": {"field along a": 7.73, "field along b": 5.35, "field along c": 11.7, "mean": 8.26}, "equal_relaxation_times": {"field along a": 5.71, "field along b": -2.06, "field along c": 10.2, "mean": 4.63}}, "PBEsol": {"equal_mean_free_paths": {"field along a": 9.73, "field along b": 3.6, "field along c": 12.0, "mean": 8.44}, "equal_relaxation_times": {"field along a": 7.13, "field along b": -2.5, "field along c": 10.4, "mean": 5.02}}, "LAK": {"equal_mean_free_paths": {"field along a": 8.0, "field along b": 5.23, "field along c": 11.6, "mean": 8.27}, "equal_relaxation_times": {"field along a": 6.59, "field along b": -1.68, "field along c": 10.5, "mean": 5.13}}, "HSE06": {"equal_mean_free_paths": {"field along a": 5.84, "field along b": 6.21, "field along c": 10.9, "mean": 7.64}, "equal_relaxation_times": {"field along a": 5.81, "field along b": -0.461, "field along c": 9.97, "mean": 5.11}}, "r²SCAN with spin–orbit coupling": {"equal_mean_free_paths": {"field along a": 7.77, "field along b": 5.4, "field along c": 11.7, "mean": 8.29}, "equal_relaxation_times": {"field along a": 5.87, "field along b": -2.05, "field along c": 10.2, "mean": 4.68}}}, "its_mean_for_equal_paths": {"sign": "All 5 methods with a value have it positive, though they share that assumption.", "range_across_methods_1e-10_m3_C": 0.8, "as_percent_of_their_mean_size": 9.8}, "from_that_mean": {"r²SCAN": {"sign": "as of holes", "Hall_density_1e22_per_cm3": 0.755, "Hall_density_per_atom": 0.119, "Hall_mobility_for_each_nm_of_path_cm2_V_s": 2.79}, "PBEsol": {"sign": "as of holes", "Hall_density_1e22_per_cm3": 0.74, "Hall_density_per_atom": 0.116, "Hall_mobility_for_each_nm_of_path_cm2_V_s": 2.92}, "LAK": {"sign": "as of holes", "Hall_density_1e22_per_cm3": 0.754, "Hall_density_per_atom": 0.119, "Hall_mobility_for_each_nm_of_path_cm2_V_s": 2.8}, "HSE06": {"sign": "as of holes", "Hall_density_1e22_per_cm3": 0.817, "Hall_density_per_atom": 0.129, "Hall_mobility_for_each_nm_of_path_cm2_V_s": 2.55}, "r²SCAN with spin–orbit coupling": {"sign": "as of holes", "Hall_density_1e22_per_cm3": 0.753, "Hall_density_per_atom": 0.118, "Hall_mobility_for_each_nm_of_path_cm2_V_s": 2.8}}, "by_band_in_r²SCAN_for_equal_paths": {"about": "The bands near the Fermi level, upwards in energy, but for those with next to no part. Two that a screw axis sticks together on a face of the zone count as one.", "bands": [{"percent_of_the_conductivity": 0.2, "part_of_the_mean_Hall_coefficient_1e-10_m3_C": 0.279}, {"percent_of_the_conductivity": 40.4, "part_of_the_mean_Hall_coefficient_1e-10_m3_C": 5.47}, {"percent_of_the_conductivity": 59.4, "part_of_the_mean_Hall_coefficient_1e-10_m3_C": 2.56}, {"percent_of_the_conductivity": 0.1, "part_of_the_mean_Hall_coefficient_1e-10_m3_C": -0.045}]}, "magnetoresistance": {"about": "The rise of the resistivity in a field, in % and to no finer than 0.001, for equal paths. It depends only on the field times the path. A mean is over fields and currents along x, y and z. These values have no lab check.", "transverse_mean": {"r²SCAN": {"100 T nm": 1.2, "1000 T nm": 33.0}, "PBEsol": {"100 T nm": 1.2, "1000 T nm": 34.0}, "LAK": {"100 T nm": 1.2, "1000 T nm": 32.0}, "HSE06": {"100 T nm": 1.3, "1000 T nm": 33.0}, "r²SCAN with spin–orbit coupling": {"100 T nm": 1.2, "1000 T nm": 33.0}}, "longitudinal_mean": {"r²SCAN": {"100 T nm": 0.46, "1000 T nm": 7.7}, "PBEsol": {"100 T nm": 0.43, "1000 T nm": 7.1}, "LAK": {"100 T nm": 0.41, "1000 T nm": 7.0}, "HSE06": {"100 T nm": 0.44, "1000 T nm": 7.6}, "r²SCAN with spin–orbit coupling": {"100 T nm": 0.44, "1000 T nm": 7.6}}, "in_r²SCAN_at_100_T_nm": {"field along x": {"current along x": 0.25, "current along y": 1.2, "current along z": 1.9}, "field along y": {"current along x": 0.62, "current along y": 0.37, "current along z": 1.8}, "field along z": {"current along x": 0.96, "current along y": 1.1, "current along z": 0.75}}}, "Fermi_surface": {"r²SCAN": {"rho_lambda_1e-16_ohm_m2": {"along a": 22.8, "along b": 27.0, "along c": 49.3, "mean": 29.6}, "mean_speed_1e5_m_s": 5.96, "ballistic_conductance_1e15_S_m2": {"(001)": 0.179, "(100)": 0.291, "(010)": 0.252, "(110)": 0.297, "(101)": 0.285, "(011)": 0.25, "(111)": 0.29}}, "PBEsol": {"rho_lambda_1e-16_ohm_m2": {"along a": 22.5, "along b": 26.2, "along c": 47.2, "mean": 28.9}, "mean_speed_1e5_m_s": 5.57, "ballistic_conductance_1e15_S_m2": {"(001)": 0.185, "(100)": 0.297, "(010)": 0.258, "(110)": 0.303, "(101)": 0.29, "(011)": 0.257, "(111)": 0.296}}, "LAK": {"rho_lambda_1e-16_ohm_m2": {"along a": 23.1, "along b": 26.8, "along c": 47.8, "mean": 29.6}, "mean_speed_1e5_m_s": 6.06, "ballistic_conductance_1e15_S_m2": {"(001)": 0.184, "(100)": 0.289, "(010)": 0.253, "(110)": 0.296, "(101)": 0.283, "(011)": 0.252, "(111)": 0.289}}, "HSE06": {"rho_lambda_1e-16_ohm_m2": {"along a": 22.4, "along b": 28.4, "along c": 49.4, "mean": 30.0}, "mean_speed_1e5_m_s": 7.38, "ballistic_conductance_1e15_S_m2": {"(001)": 0.18, "(100)": 0.293, "(010)": 0.244, "(110)": 0.295, "(101)": 0.288, "(011)": 0.242, "(111)": 0.289}}, "r²SCAN with spin–orbit coupling": {"rho_lambda_1e-16_ohm_m2": {"along a": 22.7, "along b": 27.0, "along c": 49.5, "mean": 29.7}, "mean_speed_1e5_m_s": 5.92, "ballistic_conductance_1e15_S_m2": {"(001)": 0.179, "(100)": 0.291, "(010)": 0.252, "(110)": 0.297, "(101)": 0.285, "(011)": 0.25, "(111)": 0.29}}}, "at_0_K": {"Hall_coefficient_1e-10_m3_C": {"r²SCAN": {"equal_mean_free_paths": {"field along a": 5.79, "field along b": 7.13, "field along c": 11.8, "mean": 8.23}, "equal_relaxation_times": {"field along a": 4.84, "field along b": -1.91, "field along c": 10.2, "mean": 4.38}}}, "largest_change_of_a_component_with_finer_meshes_and_sheets_in_r²SCAN": {"equal_mean_free_paths": {"1e-10_m3_C": 0.015, "percent_of_the_largest_component": 0.1}, "equal_relaxation_times": {"1e-10_m3_C": 0.008, "percent_of_the_largest_component": 0.1}}}, "copper_calculated_likewise": {"Hall_coefficient_at_295_K_1e-10_m3_C": {"with_the_phonons'_scattering": {"r²SCAN": -0.399, "PBEsol": -0.389, "RPBE": -0.477}, "equal_mean_free_paths": {"r²SCAN": -0.357, "PBEsol": -0.358, "LAK": -0.35, "HSE06": -0.375}, "equal_relaxation_times": {"r²SCAN": -0.452, "PBEsol": -0.453, "LAK": -0.444, "HSE06": -0.472}}, "transverse_magnetoresistance_at_100_T_nm_percent": {"r²SCAN": 0.027, "PBEsol": 0.027, "LAK": 0.027, "HSE06": 0.028}}, "structure_in_r²SCAN": {"conventional_cell": {"lengths_A": [4.0037, 6.5094, 13.2799], "angles_deg": [90.0, 90.0, 90.0]}, "primitive_vectors_A": [[-2.0019, 3.2547, 6.64], [2.0019, -3.2547, 6.64], [2.0019, 3.2547, -6.64]], "fractional_sites": [["Sc", 0.0, 0.0, 0.0], ["Sc", 0.3729, 0.8729, 0.5], ["Sc", 0.6271, 0.1271, 0.5], ["Cu", 0.6344, 0.3279, 0.3065], ["Cu", 0.0214, 0.3279, 0.6935], ["Cu", 0.9786, 0.6721, 0.3065], ["Cu", 0.3656, 0.6721, 0.6935], ["Ge", 0.6934, 0.5, 0.1934], ["Ge", 0.3066, 0.5, 0.8066], ["Ge", 0.217, 0.217, 0.0], ["Ge", 0.783, 0.783, 0.0]]}, "notes_on_the_results": {"doubts": ["For a field along at least one axis, the Hall coefficient's sign depends on the scattering.", "In r²SCAN its ρλ differs 2.2-fold between directions, so a polycrystal's Hall coefficient can lie far from this mean."]}, "run_times": ["relaxation of the crystal in our DFT code, with no result as it ran out of memory: 412 s on 32 vCPUs (AMD EPYC).", "r²SCAN relaxation of the crystal, with a search for lower electronic states, in our DFT code (11 atoms): 100 s on one H100.", "r²SCAN Fermi sheets at 295 K, with their orbits in a magnetic field, in our DFT code (11 atoms): 476 s on 16 vCPUs (AMD EPYC 9755).", "r²SCAN Fermi sheets at 0 K, with their orbits in a magnetic field, in our DFT code, 2 runs (11 atoms): 86 to 146 s each on 16 vCPUs (AMD EPYC, Intel Xeon).", "PBEsol Fermi sheets at 295 K, with their orbits in a magnetic field, in our DFT code (11 atoms): 181 s on 16 vCPUs (AMD EPYC).", "LAK Fermi sheets at 295 K, with their orbits in a magnetic field, in our DFT code (11 atoms): 547 s on 16 vCPUs (Intel Xeon).", "HSE06 Fermi sheets at 295 K, with their orbits in a magnetic field, in our DFT code (11 atoms): 338 s on 16 vCPUs (AMD EPYC).", "r²SCAN with spin–orbit coupling Fermi sheets at 295 K, with their orbits in a magnetic field, in our DFT code, in which at least one calculation stopped for want of memory: 331 s on 16 vCPUs (AMD EPYC).", "r²SCAN with spin–orbit coupling Fermi sheets at 295 K, with their orbits in a magnetic field, in our DFT code (11 atoms): 267 s on 16 vCPUs (Intel Xeon).", "r²SCAN with spin–orbit coupling Fermi sheets at 295 K, for the sum over their triangles, in our DFT code, in which at least one calculation stopped for want of memory: 131 s on 16 vCPUs (AMD EPYC).", "r²SCAN with spin–orbit coupling Fermi sheets at 295 K, for the sum over their triangles, in our DFT code (11 atoms): 1,100 s on 32 vCPUs (Intel Xeon)."]}